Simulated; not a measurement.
{"film": "amorphous In–Ga–Zn oxide (In:Ga:Zn = 1:2:1)", "defect": "one F in place of an O", "series": "F atoms in place of O in amorphous In–Ga–Zn oxide (In:Ga:Zn = 1:2:1), from site to site", "method": "Plane-wave PAW DFT in our DFT code, at the one k-point (¼, ¼, ¼) and at the film's own fixed lattice. r²SCAN found the structures, with the middle of a smooth cutoff at 330 eV in the searches and then at 540 eV. HSE06, DD-PBE0 and HISS are single points at those structures, at 510 eV. DD-PBE0 has 1/ε∞ = 0.287 of exact exchange, by the film's calculated ε∞, and HISS is a double range-separated hybrid. An even number of electrons was relaxed without spin, and then tested for a lower magnetic state in r²SCAN, but not in the hybrids. \"HSE06, relaxed\" is no single point, but has each structure converged again in HSE06. At each charge DFT relaxed starting structures about the site. Where a first round of those gave a form of the wanted sort, with an even number of electrons, a learned potential proposed more. The lowest form of that sort was taken, which needn't be the lowest in the cell. Where hops were searched, it then settled, step by step, into any lower minimum that it reaches with its charge kept, either over less than 0.2 eV or, if that minimum is no hop away, by a way no higher than its lowest hop. The film wasn't annealed about it. At +1 it's the ion F⁻ at the chosen O's site, or within 2.5 Å of it. At −1, r²SCAN searched for a form that traps two further electrons on metals, of which one lies within 4.2 Å of that site or of the ion. Where there is none, or the level (+1/−1) lies over the conduction edge, it's a shallow donor as far as this search shows, and any such trap is at most metastable. Its starts had the ion at or beside its site, so that form and level are for an ion that has had no time to diffuse away. Parting into a neutral vacancy and a distant ion is often lower, and is estimated apart, where both were calculated. That adds the vacancy's formation energy to that of the added ion that is its cell's lowest in r²SCAN, with no interaction or barrier. Charge 0 wasn't searched, since all three traps of one electron that we tested gave it to the band in a larger cell. A formation energy has the Fermi level at the same method's conduction edge, counts F from ½F₂ and O from ½O₂ at rest, and has Kumagai and Oba's correction for a charge's images. A level (q/q′) is the Fermi level at which those charges' lowest forms tie. Unless they say otherwise, levels are counted from the same method's conduction edge in the perfect cell, with its atoms at rest, so a positive one is in the band. The valence edge is that cell's highest filled level, and a level under it means that the holes would rather be in the band. Two charges' forms may lie at different places, and what is calculated from both then includes the energy of that move. The edges are from a 2×2×2 mesh through Γ. Electrons that spread over more than a quarter of the atoms are the band's, and give no value. Atoms' charges and spins, lengths and harmonic wavenumbers are r²SCAN's, the last with all but the defect's own atoms held. A free energy adds the ideal gases, those atoms' modes and an O₂'s spin states, less the chosen O's three modes for each O of the film that those atoms include or replace, and no other change in the film's vibrations or edges. To see whether the glass itself had relaxed, each of r²SCAN's forms was undone and relaxed, which can miss a gain. A form one hop away wasn't, and may include one. It's the end of a hop that was recorded, and others may end lower. In, Ga and Zn count as bonded to O, F or N within 2.65, 2.35 and 2.5 Å, and to Cl within 0.35 more. Two anions are bonded within 2.1 Å, or 2.3 with Cl. A metal's count of O leaves out an added O₂. Its bond to O is broken or made if it passes that length by 0.15 Å on both sides. Coordinates are in Å from the middle of the defect's anions, or from the O that has most of a lone hole, as are a form's distances to the chosen site and to other forms. The film's change leaves out any atom that is added or taken out, with its bonds.", "film's_making": "The film is modelled by 8 cubic, periodic and stoichiometric cells of 171 atoms, with no surface and no hydrogen of their own. A learned potential cooled each from a melt, at 10 K/ps from 1,900 to 700 K, at no pressure. r²SCAN relaxed the cells to zero pressure, though a cube keeps a shear stress of about 1 GPa, and aged them: it put a vacancy (neutral, and +2) or a proton at each O, or a hydride beside each metal atom, relaxed, undid that and relaxed again, and kept any form that was over 0.04 eV lower with no O–O or metal–metal bond. A wider search can still find lower ones. A sputtered or ALD film isn't made so, and its structure may differ.", "known_errors": "At 30 sites of ten such defects in three compositions, r²SCAN's search was repeated with up to twice the starts and other random shakes. Of their 55 forms, 51 kept their energy within 0.05 eV. The other four differed by 0.3 to 0.5 eV (20 to 35% of r²SCAN's mean gap), two each way, so a search can miss a lower form. The two that fell were among the five traps beside F or Cl, so the level (+1/−1) may well be too high, there by 0.15 eV. In cells four times as large, relaxed again in r²SCAN at the lower cutoff and with no new search, 55 formation energies moved by 0.13 eV, and 39 levels by 0.12 (root mean squares; both about 9% of that gap). Those of charged added O, of two holes and of two trapped electrons moved by up to 0.5. At the same structures, 16 r²SCAN levels differed in VASP by 0.04 eV, and 47 formation energies by 0.08 (root mean squares; 3 and 6% of that gap). From each method's conduction edge, 27 two-electron levels of added O, and of N, F or Cl in an O's place, lay on average 0.60 eV higher in r²SCAN than in the RPA with G₀W₀'s edge, and 0.42 higher in HSE06 (20 and 14% of G₀W₀'s gap). DD-PBE0's and HISS's differed from the RPA's by 2 and 4% of it (root mean squares).", "lab_check": "No energy or level of this defect in an amorphous film was compared with a measurement, so those and their trends with composition are unchecked. In crystals, the enthalpies of making ZnF₂ and GaF₃ from their metals' oxides and F₂, with O₂ given off, were compared with measured ones, at 298 K and with r²SCAN's harmonic modes. HSE06's were 2.5% off (0.05 eV for each F; a root mean square), within our bar of 0.2 eV, r²SCAN's and DD-PBE0's 3%, and HISS's 6%. In crystalline In₂O₃ and ZnO, r²SCAN's search found no form that traps further electrons. That agrees with measured films of In₂O₃ and (Mg,Zn)O, in which F is a shallow donor, though most of their F gives no carrier. HSE06's gap of amorphous InGaZnO₄ is 21% under measured ones, and DD-PBE0's and HISS's are 8 to 9% over.", "cell": {"atoms": "In18 Ga36 Zn18 O99", "side_Å": 12.83, "film's_density_g/cm³": 5.66}, "site": "cell 3, site 150 (InGa2Zn), an O that was chosen at random, apart from its cell's others", "that_O_in_the_perfect_film": {"its_metals_(and_how_many_O_each_has)": "Ga at 1.95 Å (4 O), Ga at 1.98 Å (5 O), Zn at 2.03 Å (4 O), In at 2.16 Å (5 O)", "Bader_charge_e": -1.32, "electron's_potential_energy_over_the_mean_at_O_eV": -0.36, "atoms_within_3.5_Å_of_it_xyz": "O 0.00 0.00 0.00; Ga -0.58 0.91 -1.63; Ga -1.39 -1.13 0.84; Zn 1.52 -1.17 -0.68; In 0.63 1.70 1.16; O -1.35 2.27 -0.70; O -1.11 -2.53 -0.38; O -2.77 0.10 0.73; O 1.71 -2.21 0.94; O 1.44 0.25 2.58; O -1.71 -0.33 -2.41; O 0.89 1.18 -2.68; O -0.78 -1.57 2.52; O 3.05 0.01 -0.89; Ga 1.07 -1.58 2.58; O 1.04 -1.85 -2.45; O 1.42 2.88 -0.41; O -1.05 2.44 2.14; Zn 2.52 1.72 -1.58"}, "cell's_gap_eV": {"r²SCAN": 1.67, "HSE06": 2.81, "DD-PBE0": 3.88, "HISS": 3.77, "HSE06, relaxed": 2.84}, "calculated_static_permittivity_in_the_correction": 12.2, "charges": [{"charge": "+1", "starting_structures": "22, of which 1 went to another place or bonding", "it_is": "a fluoride ion", "its_anions": [{"atom": "F", "its_metals_(and_how_many_O_each_has)": "Ga at 2.04 Å (4 O), Zn at 2.10 Å (3 O), In at 2.21 Å (5 O)", "Bader_charge_e": -0.79}], "from_the_chosen_site_Å": 0.19, "film's_change": {"furthest_move": "Ga by 1.99 Å", "move_over_0.5_Å": "1 Ga, 8 O and 1 Zn", "bonds_broken": "2 In–O, 2 Ga–O and 1 Zn–O", "bonds_made": "3 Ga–O and 2 Zn–O"}, "atoms_within_3.5_Å_xyz": "F 0.00 0.00 0.00; Ga -1.50 -1.17 0.76; Zn 1.47 -1.19 -0.90; In 0.50 1.88 1.03; O -1.13 -2.39 -0.62; O 1.48 0.39 2.33; O 1.76 -2.05 0.74; O -2.77 0.14 0.54; O -0.74 -1.45 2.40; O -1.23 2.64 0.08; Ga 1.11 -1.42 2.39; O 2.83 0.01 -1.68; O 1.41 2.92 -0.62; O -1.54 0.01 -2.97; O 1.01 -1.78 -2.65", "its_own_atoms'_wavenumbers_cm⁻¹": [356, 298, 223], "formation_energy_eV": {"r²SCAN": -1.13, "HSE06": -0.97, "DD-PBE0": -0.56, "HISS": -0.72, "HSE06, relaxed": -0.94}, "of_which_the_images'_correction_in_r²SCAN_eV": 0.14, "to_add_for_a_free_energy_eV": {"against": "1 bar of F₂ and 0.2 bar of O₂"}}, {"charge": "−1", "starting_structures": "44, of which 31 shared their charge with a band, or had no bond to hold it", "it_is": "a fluoride ion, with two electrons trapped near it", "its_anions": [{"atom": "F", "its_metals_(and_how_many_O_each_has)": "Ga at 2.09 Å (4 O), Zn at 2.09 Å (3 O), In at 2.26 Å (5 O), Zn at 2.45 Å (4 O)", "Bader_charge_e": -0.81}], "trapped_electrons": {"of_the_highest_filled_level": "In with 4 O has 23% (and gains 0.80 e), Zn with 3 O has 13% (and gains 0.22 e), Ga with 4 O has 6% (and gains 0.14 e)", "closest_of_those_metals": "In–Zn at 2.87 Å, against 3.53 in the perfect film"}, "from_the_chosen_site_Å": 3.64, "film's_change": {"furthest_move": "Ga by 1.94 Å", "move_over_0.5_Å": "1 Ga, 7 O, 2 In and 1 Zn", "bonds_broken": "3 In–O, 2 Ga–O and 1 Zn–O", "bonds_made": "1 In–O, 3 Ga–O and 2 Zn–O"}, "atoms_within_3.5_Å_xyz": "F 0.00 0.00 0.00; Ga 0.84 -0.95 -1.66; Zn -2.02 0.42 0.31; In 0.66 -1.27 1.75; Zn 0.30 2.25 0.94; O 1.80 -1.70 -0.21; O 0.52 0.86 2.33; O -0.28 0.32 -2.52; O -1.45 2.23 -0.03; O -2.03 -1.21 1.32; O -0.70 -2.19 -1.51; Zn -0.70 2.18 -2.01; O -2.95 -0.26 -1.33; O 2.07 2.53 0.04; Ga -1.84 -0.59 -2.79; In -1.94 -2.80 0.01; O -0.13 -3.15 1.37", "its_own_atoms'_wavenumbers_cm⁻¹": [373, 345, 213], "trapped_electrons'_Kohn–Sham_level_from_the_conduction_edge_eV": {"r²SCAN": -0.46, "HSE06": -1.05, "DD-PBE0": -1.97, "HISS": -1.55, "HSE06, relaxed": -1.07}, "formation_energy_eV": {"r²SCAN": 0.84, "HSE06": 0.67, "DD-PBE0": 0.25, "HISS": 0.5, "HSE06, relaxed": 0.63}, "of_which_the_images'_correction_in_r²SCAN_eV": 0.1, "to_add_for_a_free_energy_eV": {"against": "1 bar of F₂ and 0.2 bar of O₂"}}], "between_the_charges'_forms_in_r²SCAN_Å": {"+1 and −1": 3.5}, "levels_from_the_conduction_edge_eV": {"(+1/−1)": {"r²SCAN": 0.99, "HSE06": 0.82, "DD-PBE0": 0.41, "HISS": 0.61, "HSE06, relaxed": 0.78}}, "stablest_of_these_charges_at_the_conduction_edge,_before_any_hop": {"r²SCAN": "+1", "HSE06": "+1", "DD-PBE0": "+1", "HISS": "+1", "HSE06, relaxed": "+1"}, "those_methods_agree_on_it": true, "formation_energy_of_this_site's_bare_vacancy,_before_any_settling_elsewhere,_by_charge_eV": {"+2": {"r²SCAN": 3.68, "HSE06": 3.94, "DD-PBE0": 4.9, "HISS": 5.02, "HSE06, relaxed": 4.0}, "0": {"r²SCAN": 3.72, "HSE06": 3.52, "DD-PBE0": 3.61, "HISS": 3.99, "HSE06, relaxed": 3.52}}, "energy_of_filling_it_from_½F₂,_with_electrons_at_the_conduction_edge_eV": {"from charge 0 to +1": {"r²SCAN": -4.85, "HSE06": -4.48, "DD-PBE0": -4.17, "HISS": -4.7, "HSE06, relaxed": -4.46}, "from charge +2 to +1": {"r²SCAN": -4.81, "HSE06": -4.91, "DD-PBE0": -5.46, "HISS": -5.74, "HSE06, relaxed": -4.94}}, "if_it_parts_into_that_vacancy_and_a_distant_ion": {"added_ions_compared_in_this_cell": 2, "formation_energy_of_the_lowest_at_−1_eV": {"r²SCAN": -3.19, "HSE06": -3.19, "DD-PBE0": -3.72, "HISS": -3.91, "HSE06, relaxed": -3.22}, "its_sum_with_the_neutral_vacancy's_eV": {"r²SCAN": 0.53, "HSE06": 0.33, "DD-PBE0": -0.11, "HISS": 0.07, "HSE06, relaxed": 0.29}, "that_sum_over_the_searched_form_at_−1_eV": {"r²SCAN": -0.31, "HSE06": -0.34, "DD-PBE0": -0.36, "HISS": -0.43, "HSE06, relaxed": -0.33}, "level_(+1/−1)_with_that_sum,_from_the_conduction_edge_eV": {"r²SCAN": 0.83, "HSE06": 0.65, "DD-PBE0": 0.23, "HISS": 0.39, "HSE06, relaxed": 0.62}}, "notes": ["At charge +1, this is the form into which it settled while its hops were searched, 0.09 eV under the first search's lowest in r²SCAN. ", "At charge −1, in r²SCAN, the highest filled level lies within 0.55 eV of the conduction edge, so in a larger cell the band may take its electrons.", "At charge −1 the ion lies 3.6 Å from its site, so that form may be better seen as an added ion near a neutral vacancy.", "In r²SCAN, HSE06, DD-PBE0, HISS and relaxed HSE06 it's a shallow donor here, unless the ion can leave its site behind, and this form at −1 is at most metastable."], "note_on_the_runs": "A run of rough relaxations has up to four, with the time of all and the steps of the longest.", "run_times": ["rough r²SCAN relaxations of a search, in our DFT code, 41 runs (171 atoms): 145 to 2,731 s each on 4 vCPUs (AMD EPYC, Intel Xeon).", "relaxations with a learned potential, and not DFT (171 atoms): 7 s on one shared H100.", "r²SCAN relaxation and single point, in our DFT code, 6 runs (171 atoms): 187 to 1,033 s each on 8 vCPUs (AMD EPYC, Intel Xeon).", "single points in HSE06, DD-PBE0, HISS, with the search for lower states, in our DFT code, 3 runs (171 atoms): 40 to 51 s each on one H100.", "HSE06 relaxation and single point, in our DFT code, 3 runs (171 atoms): 23 to 28 s each on one H100.", "r²SCAN force constants by finite differences, in our DFT code, 4 runs (171 atoms): 204 to 394 s each on 8 vCPUs (AMD EPYC, Intel Xeon).", "the molecule F₂ in each method, with its modes, in our DFT code (2 atoms): 127 s on 8 vCPUs (AMD EPYC).", "the molecule O₂ in each method, in our DFT code (2 atoms): 88 s on one H200.", "rough r²SCAN relaxations of a search, in our DFT code (171 atoms): 50 s on 8 vCPUs (AMD EPYC).", "r²SCAN relaxation and single point, in our DFT code (171 atoms): 15 s on one H200.", "single points in HSE06, DD-PBE0, HISS, with the search for lower states, in our DFT code (171 atoms): 42 s on one H200.", "HSE06 relaxation and single point, in our DFT code (171 atoms): 29 s on one H200.", "single points in r²SCAN, HSE06, DD-PBE0, HISS, with the search for lower states, in our DFT code (171 atoms): 118 s on one H200.", "single points in HSE06, with the search for lower states, in our DFT code (171 atoms): 37 s on one H200."]}